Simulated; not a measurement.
{"property": "hyperfine couplings of a paramagnetic defect, as ESR and ENDOR would see them", "host": "silicon", "formula": "Si", "defect": "Au on a site of Si next to Te on a site of Si", "symbol": "Au_Si–Te_Si", "charge": 0, "spin_S": "1/2", "method": "Every coupling is calculated by DFT, and not measured, in the plane-wave PAW program VASP 6.6.1 (a patched build), with the tensors as in Szász, Hornos, Marsman and Gali (Phys. Rev. B 88, 075202). Each is under its method's name: the screened hybrid HSE06; DD-PBE0, an unscreened hybrid with a share of 1/ε∞ = 0.089 of exact exchange (with ε∞ from HSE06 in our DFT code); the meta-GGA r²SCAN; or the GGA PBEsol. With less exact exchange a trapped carrier tends to spread further. The cell has 216 sites, on r²SCAN's lattice from our DFT code, with the Γ point alone, a cutoff of 400 eV and the PAW files Au, Si_GW and Te_GW. The starting structure and the spin came from an earlier search over sites, shapes and spins, in r²SCAN and HSE06 in our DFT code. Further HSE06 relaxations in that program led to a lower state, which is the one used here. HSE06 relaxed it at that spin, aiming at forces under 0.05 eV/Å. Each method was then made self-consistent at that one structure and spin, from HSE06's orbitals. To show the one k-point's error, which is probably smaller in the hybrids, PBEsol was also run on a 2×2×2 Monkhorst–Pack mesh. The contact term includes VASP's perturbative term for the core's polarisation at Au, which VASP finds with a GGA's potential in every method. It leaves out the frozen core's polarisation at Si and Te. No quadrupole coupling is given for Au, as the field gradient there depends too much on the PAW file or on spin–orbit coupling. The calculation is scalar-relativistic, with no spin–orbit coupling, and so has no g shift and no orbital term. It has no vibrations either. Nuclear spins, moments and abundances are from EasySpin's table, after Stone (IAEA INDC(NDS)-0658 and 0650).", "lab_check": "For transition-metal guests' own nuclei, the method missed its check against 28 measured couplings: HSE06's median error in a coupling's size was 39%, with 8 within 30%. DD-PBE0's was 39%, r²SCAN's 51% and PBEsol's 48%. Even the 16 d³ and d⁵ ions of V to Fe, which have little orbital moment, were all too small in size in HSE06, by 30 to 57%. The 5 d⁷ and d⁸ ions of Co, Ni and Cu, whose orbital term is left out, were all too large, by 15 to 216%. For nuclei other than transition-metal guests' own, the method passed its check against 73 measured couplings of 45 centres: HSE06's median error in a coupling's size was 7%, with 65 within 30%. DD-PBE0's was 7%, r²SCAN's 10% and PBEsol's 19%. HSE06's median error in 16 measured quadrupole couplings' sizes was 8%, and 58 of 71 centres had the point group of their source's model. Signs weren't checked, and many of the measured values were read from abstracts or from others' tables. Another 8 measured centres have no finished calculation.", "known_error": "In tests in HSE06 on a few centres, the largest coupling of the atom with the most spin changed by up to 7% in a cell twice as large (5 centres, in SiC, AlN, Si₃N₄ and HfO₂), by up to 3% with a higher cutoff and finer grids (9 centres), and by under 1% when relaxed further (10). In the first two of those tests, weaker couplings changed by up to 11% and 6%. All of those were at the Γ point. For five more centres in smaller cells of InGaZnO₄, In₂O₃ and ZnO, three of them at a mean-value point, the higher cutoff and finer grids changed none by over 4%. In narrower gaps the spin reaches further, and the errors are larger: for Se⁺ in Si, in PBEsol, 512 sites on a mesh changed the nearest Si's coupling by about 20%, and a weaker one by over a factor of two. Each PAW file was tested on a few small radicals or free ions, against all-electron X2C in PySCF in the same functional, with the coupling's operator by our own code. Each isotope below has VASP's error in a for the worst test with s-like spin, and for the worst with pure p or d spin, whose a comes from polarisation alone, where there was such a test. Those errors are percentages of the all-electron HSE06 value, and a positive one lies on the side away from zero. With p or d spin, much of r²SCAN's and PBEsol's difference from HSE06 in a is this error in the core's treatment, so b and the atoms' spins compare the functionals more fairly. The field gradients weren't tested in that way. Quadrupole couplings of B, Zn, Ga, Ge and In may be somewhat off. Searching 61 defects again, with three times the random moves, found a lower state at 7 of their 183 stable charges (4%).", "definitions": "Couplings are for H = S·A·I, with the state's whole spin S, and include the sign of the isotope's magnetic moment. The isotropic part a is the contact term. The axial part b is half of the dipolar principal value of largest size, so an axial tensor has a + 2b along its axis and a − b across it. At g = 2, 28.0 MHz splits a line by 1 mT. Vzz is the electric field gradient's principal value of largest size, and η is |Vxx − Vyy|/|Vzz|. In the methods other than HSE06, b and Vzz are from the principal values whose axes lie nearest to HSE06's. An atom's spin is the net spin, in electrons, of all the space that is nearer to it than to any other atom, so a vacancy's is shared among its neighbours. The parts by angular momentum are those within its PAW sphere, which misses much of a diffuse orbital and can take in some of a neighbour's. Places are in Å from the defect's middle. They and the axes are in the Cartesian frame of the primitive cell below. A small v is a vacancy.", "notes": ["Spin lies in the d shell of Au. Except in high-spin d⁵ and octahedral d³, the missing orbital term can change its couplings by up to a factor of three, or even their sign.", "The energy changes little in HSE06 as the spin is shared otherwise among its atoms, so a real centre may share it otherwise, or show an average."], "structure_in_HSE06": {"in_words": "One Au lies 0.38 Å from a 4-fold site of Si, with 3 Si at 2.35 to 2.40 Å and 1 Te at 2.75 Å. One Te lies on a 4-fold site of Si, with 3 Si at 2.57 Å and 1 Au at 2.75 Å. Those two atoms are 2.75 Å apart.", "atoms_as_element_x_y_z_spin": ["Au -0.77 -0.84 -0.77 0.20", "Te 0.77 0.84 0.77 0.01", "Si 0.82 -1.92 -2.13 0.07", "Si -2.13 -1.92 0.82 0.07", "Si -2.01 0.79 -2.01 0.25", "Si 2.26 2.32 -0.71 0.00", "Si -0.71 2.32 2.26 0.00", "Si 2.25 -0.63 2.25 0.01"]}, "spin_on_all_atoms_by_element": {"HSE06": {"Au": 0.2, "Si": 0.79, "Te": 0.01}, "DD-PBE0": {"Au": 0.18, "Si": 0.81, "Te": 0.01}, "r²SCAN": {"Au": 0.18, "Si": 0.81, "Te": 0.01}, "PBEsol": {"Au": 0.15, "Si": 0.84, "Te": 0.01}, "PBEsol on the mesh": {"Au": 0.17, "Si": 0.82, "Te": 0.01}}, "isotopes": {"¹²⁵Te": {"I": "1/2", "γ/2π_MHz/T": -13.545, "natural_abundance_percent": 7.07, "tests_on_radicals": {"with s-like spin": {"all_electron_a_in_HSE06_MHz": -3150, "VASP's_error_percent": {"HSE06": -4, "r²SCAN": -17, "PBEsol": 0}}, "with pure p spin": {"all_electron_a_in_HSE06_MHz": 307, "VASP's_error_percent": {"HSE06": 92, "r²SCAN": 212, "PBEsol": 50}}, "VASP's_error_in_b_in_HSE06_percent": 3}}, "¹⁹⁷Au": {"I": "3/2", "γ/2π_MHz/T": 0.741, "Q_barn": 0.547, "natural_abundance_percent": 100.0, "tests_on_radicals": {"with pure d spin": {"all_electron_a_in_HSE06_MHz": -179, "VASP's_error_percent": {"HSE06": -9, "PBEsol": 14}}, "with s-like spin": {"all_electron_a_in_HSE06_MHz": 2786, "VASP's_error_percent": {"HSE06": 5, "r²SCAN": 8, "PBEsol": 12}}, "VASP's_error_in_b_in_HSE06_percent": 25}}, "²⁹Si": {"I": "1/2", "γ/2π_MHz/T": -8.465, "natural_abundance_percent": 4.6832, "tests_on_radicals": {"with s-like spin": {"all_electron_a_in_HSE06_MHz": -416, "VASP's_error_percent": {"HSE06": 1, "r²SCAN": -5, "PBEsol": 2}}, "with pure p spin": {"all_electron_a_in_HSE06_MHz": -145, "VASP's_error_percent": {"HSE06": 3, "r²SCAN": -15, "PBEsol": 8}}, "VASP's_error_in_b_in_HSE06_percent": -1}}}, "about_the_shells": "No symmetry was imposed on the runs. The approximate point group has those of the crystal's operations that keep the nearby atoms within 0.07 Å (0.2 Å in a flexible network, if its bonds match), and the main spins and their couplings within 15%, in HSE06 or on a mesh if one was run. Spins and tensors are averaged over it, since the supercell and its k-point often have less symmetry than the defect. Where they split like nuclei by more than that, the group found is too low. A shell is the nuclei of one element that lie about as far from the defect's middle and whose principal values match within about 5% of the largest, by symmetry or by chance. Its values are their mean, and its place, neighbours and axis are those of one of them. Only the defect's own atoms, those with the most spin and the most strongly coupled are given, and none that lies nearly as close to the defect's image in the next cell. The values are for one frozen structure, whose spin can be gathered on fewer atoms than ESR finds. A real centre that hops or tunnels between like distortions shows their average, and one on another of the host's sites may differ.", "approximate_point_group": "Cs", "shells": [{"nucleus": "¹²⁵Te", "count": 1, "role": "the defect's own", "caution": "Some of these results are doubtful; see the notes after them.", "place_Å": "0.77 0.84 0.77", "from_the_nearest_atom_with_the_most_spin_Å": 3.93, "neighbours": "3 Si at 2.57 Å and 1 Au at 2.75 Å", "spin_on_each_atom": {"HSE06": 0.008, "DD-PBE0": 0.009, "r²SCAN": 0.006, "PBEsol": 0.011, "PBEsol on the mesh": 0.01}, "spin_in_its_sphere_in_HSE06": {"s": -0.001, "p": -0.004, "d": 0.004}, "isotropic_a_MHz": {"HSE06": 65.1, "DD-PBE0": 42.9, "r²SCAN": 22.2, "PBEsol": -82.0, "PBEsol on the mesh": 36.7}, "axial_b_MHz": {"HSE06": 2.59, "DD-PBE0": 2.65, "r²SCAN": 3.01, "PBEsol": 4.8, "PBEsol on the mesh": 1.29}, "principal_values_in_HSE06_MHz": [70.3, 64.1, 60.9], "axis_of_b_in_HSE06": "0.43 0.79 0.43", "notes_on_the_results": {"caution": ["Between the one k-point and the mesh, PBEsol differs by over a third in this shell's largest hyperfine coupling, so every method is rough there."]}}, {"nucleus": "¹⁹⁷Au", "count": 1, "role": "the defect's own", "place_Å": "-0.77 -0.84 -0.77", "from_the_nearest_atom_with_the_most_spin_Å": 2.4, "neighbours": "3 Si at 2.35 to 2.40 Å and 1 Te at 2.75 Å", "spin_on_each_atom": {"HSE06": 0.198, "DD-PBE0": 0.184, "r²SCAN": 0.184, "PBEsol": 0.148, "PBEsol on the mesh": 0.167}, "spin_in_its_sphere_in_HSE06": {"s": -0.002, "p": 0.086, "d": 0.045}, "isotropic_a_MHz": {"HSE06": -32.0, "r²SCAN": -33.9, "PBEsol": -8.75, "PBEsol on the mesh": -1.56}, "core's_part_of_a_in_HSE06_MHz": -5.42, "axial_b_MHz": {"HSE06": 20.3, "DD-PBE0": 18.7, "r²SCAN": 19.4, "PBEsol": 15.2, "PBEsol on the mesh": 16.2}, "principal_values_in_HSE06_MHz": [-56.0, -48.6, 8.68], "axis_of_b_in_HSE06": "-0.42 0.80 -0.42"}, {"nucleus": "²⁹Si", "count": 1, "role": "the one with the most spin in HSE06", "place_Å": "-2.01 0.79 -2.01", "neighbours": "3 Si at 2.33 to 2.35 Å and 1 Au at 2.40 Å", "spin_on_each_atom": {"HSE06": 0.249, "DD-PBE0": 0.226, "r²SCAN": 0.24, "PBEsol": 0.178, "PBEsol on the mesh": 0.193}, "spin_in_its_sphere_in_HSE06": {"s": 0.019, "p": 0.093}, "isotropic_a_MHz": {"HSE06": -159, "DD-PBE0": -136, "r²SCAN": -155, "PBEsol": -107, "PBEsol on the mesh": -120}, "axial_b_MHz": {"HSE06": -29.7, "DD-PBE0": -27.1, "r²SCAN": -28.3, "PBEsol": -21.7, "PBEsol on the mesh": -22.6}, "principal_values_in_HSE06_MHz": [-218, -130, -129], "axis_of_b_in_HSE06": "-0.56 0.61 -0.56"}, {"nucleus": "²⁹Si", "count": 2, "place_Å": "-0.67 -3.25 2.09", "from_the_nearest_atom_with_the_most_spin_Å": 5.91, "neighbours": "4 Si at 2.35 to 2.36 Å", "spin_on_each_atom": {"HSE06": 0.039, "DD-PBE0": 0.039, "r²SCAN": 0.038, "PBEsol": 0.035, "PBEsol on the mesh": 0.039}, "spin_in_its_sphere_in_HSE06": {"s": 0.003, "p": 0.011, "d": 0.003}, "isotropic_a_MHz": {"HSE06": -29.4, "DD-PBE0": -27.5, "r²SCAN": -31.6, "PBEsol": -23.7, "PBEsol on the mesh": -30.3}, "axial_b_MHz": {"HSE06": -4.08, "DD-PBE0": -3.95, "r²SCAN": -4.01, "PBEsol": -3.24, "PBEsol on the mesh": -3.65}, "principal_values_in_HSE06_MHz": [-37.5, -26.0, -24.7], "axis_of_b_in_HSE06": "0.60 -0.58 0.55"}, {"nucleus": "²⁹Si", "count": 2, "place_Å": "-4.69 3.54 -1.96", "from_the_nearest_atom_with_the_most_spin_Å": 3.84, "neighbours": "4 Si at 2.36 Å", "spin_on_each_atom": {"HSE06": 0.027, "DD-PBE0": 0.027, "r²SCAN": 0.028, "PBEsol": 0.023, "PBEsol on the mesh": 0.028}, "spin_in_its_sphere_in_HSE06": {"s": 0.003, "p": 0.01, "d": 0.001}, "isotropic_a_MHz": {"PBEsol": -14.9, "PBEsol on the mesh": -23.8}, "axial_b_MHz": {"HSE06": -3.59, "DD-PBE0": -3.55, "r²SCAN": -3.65, "PBEsol": -3.04, "PBEsol on the mesh": -3.23}, "principal_values_in_HSE06_MHz": [-28.9, -18.4, -17.8], "axis_of_b_in_HSE06": "-0.59 0.59 -0.55"}, {"nucleus": "²⁹Si", "count": 2, "place_Å": "3.48 -4.63 -1.97", "from_the_nearest_atom_with_the_most_spin_Å": 7.71, "neighbours": "4 Si at 2.35 to 2.36 Å", "spin_on_each_atom": {"HSE06": 0.024, "DD-PBE0": 0.024, "r²SCAN": 0.025, "PBEsol": 0.023, "PBEsol on the mesh": 0.024}, "spin_in_its_sphere_in_HSE06": {"s": 0.002, "p": 0.009, "d": 0.001}, "isotropic_a_MHz": {"HSE06": -21.0, "DD-PBE0": -20.8, "r²SCAN": -23.6, "PBEsol": -24.0, "PBEsol on the mesh": -22.9}, "axial_b_MHz": {"HSE06": -2.91, "DD-PBE0": -2.88, "r²SCAN": -2.94, "PBEsol": -2.49, "PBEsol on the mesh": -2.61}, "principal_values_in_HSE06_MHz": [-26.8, -18.4, -17.8], "axis_of_b_in_HSE06": "-0.58 0.63 0.52"}, {"nucleus": "²⁹Si", "count": 2, "caution": "Some of these results are doubtful; see the notes after them.", "place_Å": "0.82 -1.92 -2.13", "from_the_nearest_atom_with_the_most_spin_Å": 3.92, "neighbours": "3 Si at 2.31 to 2.35 Å and 1 Au at 2.35 Å", "spin_on_each_atom": {"HSE06": 0.066, "DD-PBE0": 0.062, "r²SCAN": 0.062, "PBEsol": 0.052, "PBEsol on the mesh": 0.059}, "spin_in_its_sphere_in_HSE06": {"s": 0.002, "p": 0.019, "d": 0.004}, "isotropic_a_MHz": {"HSE06": -9.9, "DD-PBE0": -6.92, "r²SCAN": -7.59, "PBEsol": -4.28, "PBEsol on the mesh": -10.0}, "axial_b_MHz": {"HSE06": -6.74, "DD-PBE0": -6.3, "r²SCAN": -6.35, "PBEsol": -5.0, "PBEsol on the mesh": -5.8}, "principal_values_in_HSE06_MHz": [-23.4, -3.83, -2.49], "axis_of_b_in_HSE06": "-0.62 0.66 0.42", "notes_on_the_results": {"caution": ["Between the one k-point and the mesh, PBEsol differs by over a third in this shell's largest hyperfine coupling, so every method is rough there."]}}, {"nucleus": "²⁹Si", "count": 1, "place_Å": "-4.71 0.81 -4.71", "from_the_nearest_atom_with_the_most_spin_Å": 3.81, "neighbours": "4 Si at 2.35 to 2.36 Å", "spin_on_each_atom": {"HSE06": 0.019, "DD-PBE0": 0.02, "r²SCAN": 0.021, "PBEsol": 0.021, "PBEsol on the mesh": 0.02}, "spin_in_its_sphere_in_HSE06": {"s": 0.002, "p": 0.008, "d": 0.001}, "isotropic_a_MHz": {"HSE06": -14.5, "DD-PBE0": -13.7, "r²SCAN": -16.4, "PBEsol": -15.3, "PBEsol on the mesh": -15.6}, "axial_b_MHz": {"HSE06": -2.68, "DD-PBE0": -2.78, "r²SCAN": -2.86, "PBEsol": -2.74, "PBEsol on the mesh": -2.54}, "principal_values_in_HSE06_MHz": [-19.8, -11.9, -11.6], "axis_of_b_in_HSE06": "-0.57 0.59 -0.57"}], "agreement_between_methods": {"about": "Each is against HSE06. The overlap is 1 − Σ|s − s′|/Σ(|s| + |s′|) over all atoms, and is 1 where their spins are the same. The counts and the mean are over the shells above that have a principal value of 5 MHz or more in HSE06, and the mean is of the changes' sizes, in the principal value whose axis lies nearest to that of HSE06's largest.", "DD-PBE0": {"overlap_of_the_atoms'_spins": 0.96, "shells_with_the_same_sign_of_a": "8 of 8", "same_strongest_shell": true, "mean_change_in_the_largest_principal_value_percent": 13}, "r²SCAN": {"overlap_of_the_atoms'_spins": 0.96, "shells_with_the_same_sign_of_a": "8 of 8", "same_strongest_shell": true, "mean_change_in_the_largest_principal_value_percent": 14}, "PBEsol": {"overlap_of_the_atoms'_spins": 0.83, "shells_with_the_same_sign_of_a": "7 of 8", "same_strongest_shell": true, "mean_change_in_the_largest_principal_value_percent": 48}}, "host_crystal": {"space_group": "Fd-3m", "primitive_cell_Å": ["0.0000 2.7221 -2.7221", "-2.7221 -2.7221 0.0000", "0.0000 2.7221 2.7221"], "supercell_matrix": [[-3, -6, -3], [-3, 0, 3], [-3, 0, -3]], "nearest_image_Å": 16.3}, "run_times": ["a rough start in PBEsol or PBEsol+U, an HSE06 relaxation, and the couplings in HSE06 and then in the three other methods, and in PBEsol on a mesh, in VASP (216 atoms): 5,524 s on 32 vCPUs (AMD EPYC)."]}